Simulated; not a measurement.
{"formula": "Zn5Se4S", "space_group": "R3m", "property": "point defect", "of": {"defect": "S vacancy"}, "method": {"name": "r²SCAN supercell at one k-point, searched from several starting structures in PBEsol, corrected for its size, and set against HSE06's band edges", "program": "VASP 6.6.1, with our DFT code for the band edges and the permittivity, and pydefect 0.10.1 for the correction", "known_error": "Seven anion vacancies' levels were 0.6 eV from measured ones on average; formation energies were 0.5 eV off for Schottky and Frenkel pairs, nearly all in halides, and a like calculation of neutral oxygen vacancies was 0.8 eV off."}, "notes": ["Charges from +2 to −2 were calculated, in a supercell of 70 atoms whose images lie 10.5 Å apart. There, at one mean-value k-point, away from Γ, VASP relaxed 13 defect structures with PBEsol, and then, with r²SCAN, the best at each charge that the defect held. A relaxation stops, often at its first step in the second functional, once it is predicted to gain under 4 meV more in the first or 8 meV in the second, and that gain is counted. One that runs out of steps may have up to 50 meV left. The size correction (after Kumagai and Oba) uses a static permittivity of 9.3 to 9.4 by axis.", "The remaining notes are on the crystal's structure and ground state.", "The gap in r²SCAN is typically 20 to 30% too narrow, by our tests."], "caution": "Some of these results are doubtful; see the notes after them.", "values": {"host_band_gap_eV": 2.45, "stable_charges": [2, 0, -2], "further_charges_may_be_stable": true, "transition_levels": [{"charges": "+2/0", "above_valence_band_eV": 1.28, "below_conduction_band_eV": 1.17}, {"charges": "0/-2", "above_valence_band_eV": 2.28, "below_conduction_band_eV": 0.17}], "formation_energy_with_fermi_level_at_valence_band_top_eV": {"+2": -0.58, "+1": 1.14, "0": 1.99, "-1": 4.35, "-2": 6.55}, "formation_energy_with_fermi_level_in_mid_gap_eV": 1.87, "growth_for_these_energies": {"favours_the_defect": "most", "chemical_potentials_from_elements_at_0_K_eV": {"S": -1.96}, "in_equilibrium_with": ["the phases into which the crystal would decompose, in its place", "elemental Zn", "solid ZnSe from the Materials Project"]}, "opposite_growth": {"chemical_potentials_from_elements_at_0_K_eV": {"S": -0.26}, "in_equilibrium_with": ["the phases into which the crystal would decompose, in its place", "elemental Se", "solid ZnS from the Materials Project"], "adds_to_formation_energy_eV": 1.7}, "capture_of_a_carrier": {"charge_before": 1, "captures": "electron", "zero_phonon_line_eV": 1.6, "relaxation_energy_eV": 1.24, "mean_phonon_energy_meV": 12, "huang_rhys_factor": 102.1, "classical_barrier_to_nonradiative_capture_eV": 0.03, "emission_peak_if_radiative_eV": null, "emission_width_at_300_K_eV": null}}, "structure": {"cell": {"a": 3.967, "c": 48.6}, "sites": [["Zn", "3a", 0, 0, 0], ["Zn", "3a", 0, 0, 0.1978], ["Zn", "3a", 0, 0, 0.3956], ["Zn", "3a", 0, 0, 0.5988], ["Zn", "3a", 0, 0, 0.7968], ["Se", "3a", 0, 0, 0.1474], ["Se", "3a", 0, 0, 0.5484], ["Se", "3a", 0, 0, 0.7464], ["Se", "3a", 0, 0, 0.9495], ["S", "3a", 0, 0, 0.3476]], "relaxed_in": "r²SCAN", "starting_structure": "a calculated one from the Materials Project"}, "ground_state": {"method": "r²SCAN", "program": "our DFT code", "energy_above_hull_meV_per_atom": 8, "magnetic_order": "none"}, "repeats": [{"of": "the study of a defect", "report": ["Where the record gives no value, any figure that this repeat has for it isn't a value either.", "With r²SCAN, our DFT code recomputed the charge states that are stable or nearly so, on VASP's structures, with its own PAW files and elemental energies. The conditions of growth, the permittivity and HSE06's shift of the band edges weren't recomputed. Our DFT code's orbitals weren't examined, so VASP's runs decide which states count, and which of them move with a band edge. VASP's values are in brackets. Counting from the valence-band top, it has (+2/0) at 1.29 eV (1.28 eV); (0/−2) at 2.29 eV (2.28 eV). The defect's formation energy in mid-gap is 1.88 eV (1.87 eV), and its emission peaks at 0.35 eV (0.36 eV). The band is 0.60 eV wide (0.60 eV) at 300 K, but that keeps the phonons' energy from VASP's forces. The light is that of the transition that was picked from VASP's levels, and its relaxation is 1.24 eV (1.24 eV).", "The repeat doesn't remove any doubt that the notes give."], "run_times": {"this_calculation": ["Our DFT code, r²SCAN single point, 7 runs (1 k-point): from 48 s (70 atoms) to 1.8 min (69 atoms, spin-polarised, charged cell) on 4 vCPUs (AMD EPYC), summing to 8.1 min.", "pydefect, finite-size charge corrections, 5 runs: 2 to 3 s each on 4 vCPUs (AMD EPYC), summing to 13 s.", "Our DFT code, r²SCAN single point with band energies (10 atoms, 100 k-points, bands at 26 k-points): 17 s on 4 vCPUs (AMD EPYC).", "Together these used 34 vCPU-minutes."]}}], "notes_on_the_results": {"notes": ["Aligned by the mean electrostatic potential, HSE06's valence-band top lies 0.34 eV below r²SCAN's, and its conduction-band bottom 0.22 eV above r²SCAN's, whose gap is 1.89 eV with the supercell's settings. Unless it is said below, a deep level stays put while those edges move, so its depth changes by that edge's shift.", "The level (+2/0) takes more than one electron at once (negative U), and there the charge +1 lies 0.44 eV higher. The level (0/−2) takes more than one electron at once, but there the charge −1 lies 0.08 eV higher, so near that a negative U isn't shown.", "At a charge of +2, its 4 nearest Zn (at first 2.33 to 2.39 Å away) move about 0.65 Å outwards. At a charge of 0, its 4 nearest Zn (at first 2.33 to 2.39 Å away) move by up to 0.5 Å outwards and 0.6 Å inwards. At a charge of −2, one Zn atom nearby moves 1.1 Å towards the site, and then has 1 Zn at 2.42 Å and 2 Se at 2.62 Å, while 2 other Zn atoms move 0.7 to 0.9 Å.", "These energies put the crystal 8 meV per atom above its competing phases of other formulas, which is within the functional's error, so it is taken as level with them, which narrows the chemical potentials' range or fixes them.", "At a charge of +1 the defect can capture an electron from the conduction-band bottom, which frees 1.60 eV. The atoms then move, by 9.5 amu^½ Å in mass-weighted distance, and give 1.24 eV to phonons, so the emission peaks at 0.36 eV. Of that relaxation, 0.08 eV is the correction for the cell's size, mostly for the ions' polarisation beyond it. The motion and its forces are only those within the cell. By the forces that set off that motion, the phonons' mean energy is 12 meV, and so the Huang–Rhys factor is 102. That makes the band 0.29 eV wide at half its height in the cold, and 0.60 eV at 300 K. The two states' parabolas cross 0.03 eV up, which is the classical barrier to capture without light. Any error in HSE06's gap passes into these energies. This capture is at the level (+1/0), 0.85 eV above the valence-band top and 1.60 eV below the conduction-band bottom. That isn't among the levels above, since the state at a charge of +1 misses being stable by 0.44 eV where it comes nearest. In that state, with one unpaired electron, its 4 nearest Zn (at first 2.33 to 2.39 Å away) move by up to 0.5 Å outwards and 0.1 Å inwards. Stiff modes rule the phonons' mean energy, so the Huang–Rhys factor is a lower bound. By these energies so much of what the capture frees goes to phonons that it would hardly give light, so its peak and width are only for information. In our tests in GaN, this method's emission peaks were 0.15 to 0.9 eV too low.", "That near the conduction-band bottom, and at so high a charge, (0/−2) may not lie in the gap at all, given the error of the correction for the cell's size.", "With the Fermi level less than 0.29 eV above the valence-band top its energy is below zero, so it would form until it had pushed the Fermi level back.", "The level (0/−2) lies inside r²SCAN's own conduction band, and would leave the gap if it moved with that edge to HSE06's. Only the nearest neighbours are listed, so longer bonds may be left out. HSE06 often makes so wide a gap too narrow, by a few tenths of an eV or, in the widest, by over 2 eV, so levels may lie further from one edge or both than is given, and one just inside the true gap may be missed. The edges' error also passes into the formation energies of charged states, and of those with a shallow or localised carrier."]}, "run_times": {"this_property": ["Our DFT code, r²SCAN single point (10 atoms, 49 k-points): 9 s on 4 vCPUs (AMD EPYC).", "Our DFT code, HSE06 single point (10 atoms, 49 k-points): 25 s on 16 vCPUs (AMD EPYC).", "Our DFT code, r²SCAN single point with band energies (10 atoms, 100 k-points, bands at 4 k-points): 13 s on 4 vCPUs (AMD EPYC).", "Our DFT code, r²SCAN DFPT Γ-point phonons, permittivity and Born charges with their ground state (10 atoms, 100 k-points, further k-points of its own for the field's response): 76 s on 16 vCPUs (AMD EPYC).", "pydefect, finite-size charge corrections, 21 runs: 1 to 5 s each on 4 vCPUs, summing to 54 s.", "Its runs, timed or not, include those on the perfect crystal, and any on an element, but not those behind its hull of competing phases."]}}